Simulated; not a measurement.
{"formula": "Co4Pt5", "space_group": "I4/mmm", "property": "magnetic moments under pressure", "method": {"name": "r²SCAN, from cells of slightly less and more volume with the shape and atoms relaxed, at 0 K", "program": "dft", "known_error": "In our tests of r²SCAN on three strongly magnetic metals, the net moment's fall with pressure was within 12% of the measured one in two of them, but three times too small in YFe₂, and in 29 crystals whose d ln m/d ln V was 1 or more, another meta-GGA found no magnetic order in half, and typically differed by a factor of two in the rest."}, "notes": ["The values leave out spin–orbit coupling.", "The remaining notes are on the crystal's structure and ground state.", "r²SCAN puts the magnetic metals Cr, Fe and Co too low in energy beside many of their compounds, so one that has been made can seem unstable, most of all where that element is among its competing phases.", "r²SCAN can give a metal moments that are too large, or that the real one lacks, and can choose the wrong order."], "values": {"log_moment_slope_with_log_volume": 0.37, "hydrostatic_bulk_modulus_GPa": 242}, "structure": {"cell": {"a": 7.987, "c": 3.822}, "sites": [["Co", "8i", 0.3517, 0, 0], ["Pt", "2a", 0, 0, 0], ["Pt", "8h", 0.3294, 0.3294, 0]], "relaxed_in": "r²SCAN", "starting_structure": "a calculated one from the Alexandria database"}, "ground_state": {"method": "r²SCAN", "program": "dft", "energy_above_hull_meV_per_atom": 48, "magnetic_order": "ferromagnetic"}, "notes_on_the_results": {"notes": ["With 2% less and more volume (steps of 0.02 in ln V), and the shape and atoms relaxed, in the same magnetic order, the pressure changes by +5.08 and −4.58 GPa, which is a bulk modulus of 242 GPa. Each 1% of volume changes a by 0.34% and c by 0.31%.", "The integral of the spin density's size, which is 1.20 μB per atom, changes by −0.79% when squeezed and by +0.68% when stretched, so d ln m/d ln V is 0.37. The net moment changes by −0.067 and +0.056 μB per formula unit.", "The remaining notes are on the crystal's structure and ground state.", "Another structure of this formula, one from Alexandria in space group I4/mmm too but with its atoms arranged differently, lies 9 meV per atom below the crystal."]}, "run_times": {"this_property": ["r²SCAN relaxation in a fixed cell, 7 runs (9 atoms, 1,029 k-points, spin-polarised): from 18 s (1 step) to 27 s (3 steps) on 16 vCPUs (AMD EPYC), summing to 2.5 min."]}}